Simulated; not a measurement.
{"what": "The passage of one V atom through graphene with a six-atom hole (one ring) whose 6 rim atoms each carry one F.", "series": ["Metals through graphene with a six-atom hole (one ring) whose 6 rim atoms each carry one F (the metal changes)", "V through openings in graphene (the opening changes)"], "method": "Plane-wave PAW DFT in our DFT code, with a smooth cutoff about 570 eV, Gaussian smearing of 0.05 eV, a dipole correction and a search for lower electronic states at each minimum and top. Structures, and every value that names no other method, are from r²SCAN+rVV10 on a shifted 2×2 k-mesh, at its own lattice constant. The values of HSE06+rVV10, rev-vdW-DF2, RPBE are single points at those structures, and not their own minima or saddles. HSE06's rVV10 has our DFT code's own fitted damping. RPBE has no dispersion. Each value under energies includes the change that r²SCAN+rVV10 gave on a shifted 4×4 k-mesh. The periodic cell is neutral, with one guest, and the sheet free-standing, with no substrate, metal film or field. Energies are static, with no zero-point or thermal terms, and with collinear spin and no spin–orbit coupling.", "search": "The learned potential PET-MAD-S 1.6 proposed the structures: it dropped the atom on up to ten spots of each face (or of one, where they're alike) and put it at 16 random places in the sheet, all within 2.3 Å of the defect's middle. The minima and tops given here were then relaxed in r²SCAN+rVV10, with every atom free and the cell fixed, the tops by a climbing elastic band. The atom was also dropped into the widest channel in r²SCAN+rVV10 itself. The path is the lowest over all those hops, which may be joined through copies by symmetry. Hops that looked far lower than the highest weren't climbed. No path was tried on which the atom stays behind in place of one of the sheet's, so a lower route may exist.", "lab_check": "The barriers are unchecked, as we found no measured one for a metal's passage through a known opening. Against related measurements, mostly on supported sheets or bulk crystals, r²SCAN+rVV10 missed two of our marks. Taking a top under the free atom's energy plus 0.3 eV as passable, it gave 4 of 5 reported outcomes (3 of them inferred with DFT's help), but not the only one that was blocked, Au at bilayer silica. For K on graphene it gave a binding 46% (0.46 eV) stronger, and a height just over 7% lower, than those on graphite, against marks of 25% and 7%. It met our marks on 6 bond lengths in graphene's holes (1.2% off on average; 4 are EXAFS fits of N-doped carbon powders) and on adatoms' sites and magnetism (5 of 6 right, but not Co's site).", "known_errors": "The search can miss a lower path or minimum. A second one, with other random starts and twice the effort, moved 5 of 58 random cases' barriers by over 0.1 eV: one down by 0.4 eV (53%), and four up by 8 to 14%. Another learned potential led DFT to a barrier over 0.1 eV lower in 2 of 27 (by 4 to 5%), and to such a deeper minimum in 1 of 28 (by 7% of its binding). Cells about twice as large moved 10 barriers by 0.05 eV on average (1.5% of their mean, but 45% of the smallest), and their binding energies by up to 7%, though the cases that depend most on the k-mesh weren't among them. In 4 cases VASP, on the same structures, differed by up to 0.02 eV in the barrier (at most 8%) and up to 0.13 eV in the binding energy (29% of that one).", "definitions": "A minimum counts if the guest has pulled none of the sheet's atoms from its place and lies within 3.1 Å of the defect's axis, or else only where no other was found. A landing is the lowest such one that an atom dropped from that side relaxed into, which can lie within the sheet, or at which the proposed paths stopped at over 0.5 Å from the middle on that side, if the way from there has the same top. A barrier is the path's top over that landing, so it leaves out the energy to get away again afterwards. The binding energy is the free atom's and the empty sheet's, less that of the deepest minimum that counts, which needn't lie on the path. A height is over the sheet's middle plane, as that lies about the atom. The solid metal is bcc V.", "empty_sheet": {"cell": "C66F6", "unstrained_lattice_constant_A": 2.455, "faces_are_alike": true, "widest_straight_channel_radius_to_the_nuclei_A": 1.74, "buckling_A": 0.48, "cell_moment_muB": {"r²SCAN+rVV10": 0.0, "HSE06+rVV10": 0.0, "rev-vdW-DF2": 0.0, "RPBE": 0.0}, "work_function_of_the_upper_face_eV": 4.32, "about": "This is the lowest form that was found from starts near the plain cut. One whose atoms have hopped to other sites could be lower.", "largest_move_as_the_opening_relaxed_A": 0.26}, "free_atom_moment_muB": {"r²SCAN+rVV10": 5.0, "HSE06+rVV10": 5.0, "rev-vdW-DF2": 5.0, "RPBE": 5.0}, "outcome": "A trap lies on the path, out of which the atom has to climb about 6.0 eV in r²SCAN+rVV10, more than the barrier from above. In r²SCAN+rVV10 the opening holds the atom 0.8 eV more tightly than the perfect sheet does, so getting away costs more than passing.", "energies": {"barrier_from_above_eV": {"r²SCAN+rVV10": 0.31, "HSE06+rVV10": 0.5, "rev-vdW-DF2": 0.37, "RPBE": 0.38}, "binding_energy_eV": {"r²SCAN+rVV10": 1.93, "HSE06+rVV10": 1.5, "rev-vdW-DF2": 1.55, "RPBE": 0.49}, "top_over_the_free_atom_eV": {"r²SCAN+rVV10": -1.27, "HSE06+rVV10": -0.84, "rev-vdW-DF2": -1.28, "RPBE": -0.63}, "top_over_the_deepest_minimum_eV": {"r²SCAN+rVV10": 0.66, "HSE06+rVV10": 0.66, "rev-vdW-DF2": 0.26}, "deepest_minimum_over_the_solid_metal_eV": {"r²SCAN+rVV10": 2.98}, "top_over_the_solid_metal_eV": {"r²SCAN+rVV10": 3.64}, "deepest_minimum_over_an_adatom_on_the_perfect_sheet_eV": {"r²SCAN+rVV10": -0.85, "HSE06+rVV10": -0.74, "rev-vdW-DF2": -0.28, "RPBE": 0.17}, "top_over_an_adatom_on_the_perfect_sheet_eV": {"r²SCAN+rVV10": -0.19, "HSE06+rVV10": -0.08, "rev-vdW-DF2": -0.02, "RPBE": 0.03}}, "landing_from_above": {"height_A": 1.8, "nearest_neighbours_A": {"C": [1.93, 2.44, 2.44], "F": [2.1, 2.11]}, "guest_hirshfeld_moment_muB": 2.88, "guest_bader_charge_e": 1.09, "largest_move_of_a_sheet_atom_A": 0.62, "cell_moment_muB": {"r²SCAN+rVV10": 3.0, "HSE06+rVV10": 3.0, "rev-vdW-DF2": 3.0, "RPBE": 3.0}, "work_function_of_the_upper_face_eV": 3.68}, "deepest_minimum": {"height_A": -0.01, "nearest_neighbours_A": {"F": [2.01, 2.01, 2.01, 2.01, 2.01, 2.01]}, "guest_hirshfeld_moment_muB": 2.69, "guest_bader_charge_e": 1.6, "largest_move_of_a_sheet_atom_A": 0.14, "cell_moment_muB": {"r²SCAN+rVV10": 3.02, "HSE06+rVV10": 3.0, "rev-vdW-DF2": 3.1, "RPBE": 3.07}, "about_the_moments": "On the finer k-mesh r²SCAN+rVV10 gives the cell 3.54 μB, so these moments, and the splitting of any levels, come partly from the coarser one.", "work_function_of_the_upper_face_eV": 3.58}, "top_of_the_path": {"height_A": 1.4, "nearest_neighbours_A": {"F": [1.94, 1.94], "C": [2.01]}, "guest_hirshfeld_moment_muB": 2.87, "guest_bader_charge_e": 1.24, "largest_move_of_a_sheet_atom_A": 0.89, "cell_moment_muB": {"r²SCAN+rVV10": 3.0, "HSE06+rVV10": 3.0, "rev-vdW-DF2": 3.0, "RPBE": 3.0}, "work_function_of_the_upper_face_eV": 3.75, "energy_of_bending_the_sheet_alone_eV": 2.46}, "lower_minimum_with_an_atom_of_the_sheet_out_of_its_place": {"under_the_deepest_that_counts_eV": 5.41, "height_A": 0.0, "from_the_axis_A": 1.12, "nearest_neighbours_A": {"F": [1.76, 1.76, 2.22, 2.23], "C": [2.0, 2.0]}, "sheet_bonds_opened": ["C–F from 1.33 to 2.70 Å", "C–F from 1.33 to 2.69 Å"]}, "path": {"about": "From above to below, in r²SCAN+rVV10, without the finer mesh. Energies count from the landing from above, and the images' include the smearing's entropy.", "steps": [{"minimum_eV": 0.0, "height_A": 1.8, "nearest_neighbours_A": {"C": [1.93, 2.44, 2.44], "F": [2.1, 2.11]}}, {"hop": "climbed", "top_eV": 0.31, "images_height_A": [1.8, 1.4, 0.25, 0.02, -0.07, -0.01], "images_eV": [0.0, 0.31, -4.13, -5.7, -2.65, -0.3], "images_cell_moment_muB": [3.0, 3.0, 1.0, 1.0, 3.0, 3.0], "its_dips_relaxed": [{"minimum_eV": -5.71, "height_A": 0.0, "nearest_neighbours_A": {"F": [1.76, 1.76, 2.22, 2.23], "C": [2.0, 2.0]}}]}, {"minimum_eV": -0.3, "height_A": -0.01, "nearest_neighbours_A": {"F": [2.01, 2.01, 2.01, 2.01, 2.01, 2.01]}}, {"hop": "a copy of another by symmetry", "top_eV": 0.31, "images_height_A": [0.01, 0.07, -0.02, -0.25, -1.4, -1.8], "images_eV": [-0.3, -2.65, -5.7, -4.13, 0.31, 0.0], "images_cell_moment_muB": [3.0, 3.0, 1.0, 1.0, 3.0, 3.0], "its_dips_relaxed": [{"minimum_eV": -5.71, "height_A": -0.0, "nearest_neighbours_A": {"F": [1.76, 1.76, 2.22, 2.23], "C": [2.0, 2.0]}}]}, {"minimum_eV": 0.0, "height_A": -1.8, "nearest_neighbours_A": {"C": [1.93, 2.44, 2.44], "F": [2.1, 2.11]}}], "crosses_this_far_from_the_axis_A": 0.0}, "structures": {"about": "Cartesian positions in Å, from r²SCAN+rVV10, of the guest and of 24 of the sheet's atoms about its way.", "cell": [[14.728, 0.0, 0.0], [-7.364, 12.755, 0.0], [0.0, 0.0, 14.0]], "empty": ["C -1.23 3.56 0.01", "C 0.00 2.94 0.24", "C 2.47 -2.84 0.01", "C 2.54 -1.47 0.24", "C 2.54 1.47 -0.24", "C 3.69 0.72 -0.01", "C 1.23 3.56 0.01", "C 2.47 2.84 -0.01", "C 3.69 -0.72 0.01", "C -3.69 0.72 -0.01", "C -2.47 -2.84 0.01", "C -1.23 -3.56 -0.01", "C -3.69 -0.72 0.01", "C -2.54 -1.47 0.24", "C -2.54 1.47 -0.24", "C -2.47 2.84 -0.01", "C 0.00 -2.94 -0.24", "C 1.23 -3.56 -0.01", "F -1.50 -0.87 0.82", "F -1.50 0.87 -0.82", "F 0.00 1.74 0.82", "F 1.50 0.87 -0.82", "F 1.50 -0.87 0.82", "F 0.00 -1.74 -0.82"], "landing_from_above": ["V 1.81 1.04 1.59", "C -1.23 3.55 0.00", "C -0.01 2.96 0.22", "C 2.46 -2.85 0.00", "C 2.55 -1.49 0.22", "C 2.46 1.42 -0.19", "C 3.69 0.71 0.08", "C 1.23 3.56 0.11", "C 2.47 2.84 0.08", "C 3.70 -0.71 0.10", "C -3.70 0.72 -0.04", "C -2.47 -2.84 -0.01", "C -1.23 -3.56 -0.04", "C -3.69 -0.72 -0.01", "C -2.54 -1.47 0.20", "C -2.55 1.47 -0.29", "C -2.48 2.84 -0.04", "C 0.00 -2.95 -0.29", "C 1.22 -3.56 -0.04", "F -1.49 -0.86 0.77", "F -1.52 0.87 -0.88", "F -0.03 1.67 0.78", "F 1.77 1.02 -1.36", "F 1.43 -0.86 0.78", "F 0.00 -1.75 -0.88"], "deepest_minimum": ["V 0.00 0.00 -0.02", "C -1.24 3.57 -0.03", "C 0.00 2.99 0.18", "C 2.47 -2.86 -0.03", "C 2.59 -1.50 0.18", "C 2.59 1.50 -0.19", "C 3.71 0.71 0.01", "C 1.24 3.57 0.00", "C 2.47 2.86 0.01", "C 3.71 -0.71 -0.01", "C -3.71 0.71 0.00", "C -2.47 -2.86 0.01", "C -1.24 -3.57 0.00", "C -3.71 -0.71 0.00", "C -2.59 -1.49 0.20", "C -2.59 1.50 -0.21", "C -2.47 2.86 -0.02", "C 0.00 -2.99 -0.21", "C 1.24 -3.57 -0.01", "F -1.53 -0.88 0.93", "F -1.54 0.88 -0.95", "F -0.01 1.78 0.92", "F 1.55 0.89 -0.94", "F 1.54 -0.89 0.92", "F -0.01 -1.78 -0.95"], "top_of_the_path": ["V 1.03 0.60 1.79", "C -1.24 3.60 -0.01", "C -0.05 3.06 0.42", "C 2.50 -2.87 -0.01", "C 2.62 -1.58 0.41", "C 2.46 1.42 0.64", "C 3.71 0.70 0.44", "C 1.23 3.59 0.31", "C 2.46 2.86 0.44", "C 3.72 -0.73 0.31", "C -3.68 0.72 -0.02", "C -2.46 -2.84 0.03", "C -1.22 -3.55 -0.02", "C -3.69 -0.71 0.02", "C -2.56 -1.48 0.31", "C -2.52 1.47 -0.19", "C -2.47 2.86 -0.07", "C 0.01 -2.92 -0.20", "C 1.24 -3.57 -0.07", "F -1.56 -0.90 1.01", "F -1.41 0.85 -0.60", "F -0.27 1.93 1.24", "F 1.40 0.81 -0.48", "F 1.54 -1.20 1.24", "F 0.03 -1.65 -0.60"]}, "run_times": ["relaxation with r²SCAN+rVV10 in our DFT code (2 atoms): 4 s on 8 vCPUs (AMD EPYC).", "starting structures, relaxed by the learned potential PET-MAD-S 1.6 (72 atoms): 56 s on 4 vCPUs (AMD EPYC).", "r²SCAN+rVV10 relaxations in our DFT code, with searches for lower electronic states, 17 runs (72 to 73 atoms): 156 to 3,809 s each on 16 vCPUs (AMD EPYC, AMD EPYC 9755, Intel Xeon).", "a search for resting places and paths, by the learned potential PET-MAD-S 1.6 (73 atoms): 267 s on 8 vCPUs (AMD EPYC).", "r²SCAN+rVV10 climbing elastic band in our DFT code, with a search for lower electronic states at its top (73 atoms): 1,894 s on 16 vCPUs (Intel Xeon).", "single points in our DFT code, with searches for lower electronic states, by r²SCAN+rVV10, rev-vdW-DF2, RPBE, 5 runs (1 to 73 atoms): 317 to 1,012 s each on 16 vCPUs (AMD EPYC, AMD EPYC 9755, Intel Xeon).", "HSE06+rVV10 single point in our DFT code, started from r²SCAN+rVV10's, with searches for lower electronic states, 4 runs (72 to 73 atoms): 32 to 52 s each on one H100.", "single points in our DFT code, with searches for lower electronic states, by r²SCAN+rVV10 (72 atoms): 950 s on 16 vCPUs (Intel Xeon).", "HSE06+rVV10 single point in our DFT code, started from r²SCAN+rVV10's, with searches for lower electronic states (1 atoms): 17 s on one H200.", "r²SCAN+rVV10 relaxation of the solid metal in our DFT code (1 atoms): 28 s on 8 vCPUs (AMD EPYC)."]}